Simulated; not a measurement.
{"formula": "Y3Pd4In7", "space_group": "C2/m", "property": "plasma frequency and Fermi velocity", "method": {"name": "r²SCAN", "program": "The DFT code and BoltzTraP2 26.3.1", "known_error": "In our tests on 28 metals, its plasma frequencies missed the measured ones by 13% in the median and were mostly too high, most of all in the magnets Fe and FeSn, at 1.7 and 2.6 times the measured."}, "notes": ["BoltzTraP2 interpolated the bands from 1412 irreducible k-points. The sums over the Fermi surface are at 300 K, without spin–orbit coupling. The plasma frequency is Drude's, unscreened. All electrons are taken to have one mean free path λ, which isn't calculated. Correlations that make electrons heavier are left out."], "values": {"plasma_frequency_eV": 3.54, "rms_fermi_velocity_1e5_m_per_s": 4.98, "resistivity_times_mean_free_path_1e-16_ohm_m2": 20.9, "lowest_plasma_frequency_eV": 2.57, "highest_plasma_frequency_eV": 4.79, "resistivity_times_mean_free_path_along_best_axis_1e-16_ohm_m2": 11.6, "resistivity_times_mean_free_path_along_worst_axis_1e-16_ohm_m2": 38.2}, "structure": {"cell": {"a": 16.651, "b": 4.426, "c": 10.118, "beta": 124.96}, "sites": [["Y", "2a", 0, 0, 0], ["Y", "4i", 0.3067, 0, 0.2998], ["Pd", "4i", 0.119, 0, 0.8366], ["Pd", "4i", 0.3383, 0, 0.7294], ["In", "2c", 0, 0, 0.5], ["In", "4i", 0.1606, 0, 0.4263], ["In", "4i", 0.3178, 0, 0.9712], ["In", "4i", 0.4945, 0, 0.7123]], "relaxed_in": "r²SCAN", "starting_structure": "a calculated one from the Alexandria database"}, "ground_state": {"method": "r²SCAN", "program": "dft", "energy_above_hull_meV_per_atom": 48, "magnetic_order": "none"}, "notes_on_the_results": {"notes": ["The plasma frequency is 4.79 eV along b, 2.83 at 20° from the normal to the ab plane and 2.57 along [10−1], with a root mean square of 3.54. On their own k-mesh, these sums have 0.42 states per eV and atom at the Fermi level.", "The resistivity times λ is 11.6 × 10⁻¹⁶ Ω m² along b, 32.1 at 20° from the normal to the bc plane and 38.2 at 20° from c, with a harmonic mean of 20.9."]}, "run_times": {"this_property": ["r²SCAN single point with band energies, 8 runs (14 atoms, 144 k-points): from 16 s (bands at 85 k-points) to 63 s (bands at 706 k-points) on 16 vCPUs, summing to 4.9 min.", "BoltzTraP2, band interpolation and Boltzmann transport, 4 runs (14 atoms, 9 bands): from 3 s (184 irreducible k-points) to 10 s (1,412 irreducible k-points) on 4 vCPUs (AMD EPYC), summing to 21 s.", "Together these used 80 vCPU-minutes."]}}